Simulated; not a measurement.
{"film": "amorphous SiOₓ with x = 1.5", "gas": "N₂", "method": "Plane-wave PAW DFT in VASP 6.6.1, at Γ, in fixed periodic cells with one neutral molecule or atom of the gas. The learned potential PET-MAD-S 1.6, with D3, proposed the sites and paths, and chose the optimiser's steps. Any structure here was then relaxed on r²SCAN+rVV10's own forces, with a cutoff of 400 eV and VASP's standard PAW datasets for most non-metals. Those settings also gave the vibrations, and leave multiple bonds such as N₂'s about 1% too long. Energies are single points at those structures, with more accurate datasets and a cutoff of 600 eV, in r²SCAN+rVV10, rev-vdW-DF2, PBE0-D3(BJ) and r²SCAN. The last lacks long-range dispersion, and any of them may prefer another site or path than the first's. Spin is assumed to be absent. Energies have no zero-point or thermal term, unless they say so.", "cells": "The film is modelled by 5 periodic cells, with no surface, which were chosen from 12 for a low energy and a wide gap. Each was built from chosen groups, with no dangling bond, by Wooten, Winer and Weaire's bond switching on our own rough springs, at a chosen 2.2 g/cm³, so its chemistry is assumed, and a deposited film has more defects. The learned potential PET-MAD-S 1.6 then relaxed each, with or without a brief anneal, and kept whichever of 60 or more local disturbances lowered it, and r²SCAN+rVV10 relaxed it to zero stress. This case tried 5 of them, with their atoms relaxed again in VASP.", "check_against_measurements": "This case has no verdict of its own. r²SCAN+rVV10's medians, with zero-point energy, were compared with measurements by marks that were set beforehand. For He, Ne, H₂, O₂, Ar and N₂ in plain, melt-quenched amorphous SiO₂ they're 0.07 eV from silica glass's heats of solution on average, and five bind too strongly. That passes the mark of 0.1 eV, but is 64% of their mean size, so it shows little more than that they're small. SiO₂ of ordinary density that was built by bond switching does the same.", "known_errors": "These are in r²SCAN+rVV10, with percentages of the values' mean size. A case's cells scatter by 0.12 eV (33%) on average, as a standard deviation, so a median of five is itself rough. In cells of 22 films, nearly all of light elements, eight k-points, relaxing at the final settings, or single points in a second code (our DFT code) each moved the value by at most 0.006 eV (under 2%) on average, as did eight copies of the cell with one molecule, in the learned potential. A harder search from another seed found a site more than 0.05 eV lower in 1 of 30 cells, by 0.38 eV (57% of that one).", "film_alone": {"atoms_in_a_cell": {"Si": 44, "O": 66}, "density_g_per_cm3": 2.21, "median_gap_at_Γ_eV": {"r²SCAN+rVV10": 3.02, "rev-vdW-DF2": 2.71, "PBE0-D3(BJ)": 4.58, "r²SCAN": 3.06}}, "definitions": "A cell's energy of solution is that of moving one molecule or atom from the vacuum to the lowest site found in that cell, and is negative where it binds. The gas has to stay whole, with no new covalent bond, though it may bind to a metal's ion, and H₂O, NH₃, HF and H₂ to any cation. The potential relaxed it from dozens of starts in each cell, and r²SCAN+rVV10 from the lowest few of those. A real film also has rare sites that cells so small lack, which could hold the first of a gas more tightly. The gas's vibrations are harmonic, with the film held. One whose force constant is negative or under 0.05 eV/Å² is listed as soft, and is raised to that wherever it's used. The film's strain energy is that of its atoms as they stand, with the gas taken away, minus the relaxed film's. Two of the film's atoms count as bonded up to 0.33 Å beyond their covalent radii's sum, but not a metal to a metal, Si or Ge, nor two cations that only share an edge. A bond is listed as broken or made only if their distance also changes by more than 0.5 Å.", "cells_with_a_value": 5, "doubts": ["Some of these results are doubtful; see the notes after them."], "free_gas_in_r²SCAN+rVV10": {"bonds_Å": [1.111], "wavenumbers_per_cm": [2500]}, "median_energy_of_solution_eV": {"r²SCAN+rVV10": -0.3, "rev-vdW-DF2": -0.25, "PBE0-D3(BJ)": -0.27, "r²SCAN": -0.06}, "methods_with_dispersion_agree": {"on_the_sign": true, "spread_eV": 0.05, "as_a_percent_of_r²SCAN+rVV10's": 17}, "r²SCAN+rVV10's_median_with_the_gas's_zero-point_energy_eV": -0.27, "by_cell": {"cell 1": {"energy_above_the_free_gas_eV": {"r²SCAN+rVV10": -0.3, "rev-vdW-DF2": -0.27, "PBE0-D3(BJ)": -0.28, "r²SCAN": -0.06}, "r²SCAN+rVV10": {"zero-point_energy_above_the_free_gas's_eV": 0.03, "gas's_wavenumbers_per_cm": [50, 90, 100, 110, 140, 2500], "gas's_bonds_Å": [1.112], "nearest_contacts_Å": "N···O 2.95, N···O 3.02, N···O 3.03, N···O 3.04, N···O 3.11, N···O 3.16", "gas's_Bader_charge": -0.01, "from_its_centre_to_the_untouched_film's_nearest_atom_Å": 3.05, "film's_largest_move_Å": "O 0.10", "film's_strain_energy_eV": 0.01, "film's_bonds_changed": "none", "gas's_atoms_from_its_centre_Å": "N -0.11 -0.13 0.53; N 0.11 0.13 -0.53", "film's_atoms_within_4_Å_of_that_centre": "O -1.78 -1.77 -1.76; O 1.93 -2.41 1.04; O 0.29 2.15 2.48; O 3.04 0.67 -1.07; O -1.88 1.96 -1.92; O 2.40 2.24 0.87; O 0.30 -2.00 3.04; Si -1.50 -1.09 -3.23; Si 1.26 3.12 1.63; Si -1.32 1.24 -3.29; Si 0.83 -3.10 2.01; O -2.98 -0.20 2.39; O -0.36 -3.66 1.09; Si 3.29 2.14 -0.47"}}, "cell 2": {"energy_above_the_free_gas_eV": {"r²SCAN+rVV10": -0.26, "rev-vdW-DF2": -0.19, "PBE0-D3(BJ)": -0.22, "r²SCAN": -0.01}, "r²SCAN+rVV10": {"zero-point_energy_above_the_free_gas's_eV": 0.03, "gas's_wavenumbers_per_cm": [80, 100, 110, 120, 140, 2490], "gas's_bonds_Å": [1.112], "nearest_contacts_Å": "N···O 2.94, N···O 2.95, N···O 2.99, N···O 3.01, N···O 3.12, N···O 3.17", "gas's_Bader_charge": -0.01, "from_its_centre_to_the_untouched_film's_nearest_atom_Å": 3.02, "film's_largest_move_Å": "O 0.10", "film's_strain_energy_eV": 0.01, "film's_bonds_changed": "none", "gas's_atoms_from_its_centre_Å": "N 0.49 -0.04 -0.26; N -0.49 0.04 0.26", "film's_atoms_within_4_Å_of_that_centre": "O 1.15 2.88 -0.14; O -2.34 -1.26 -1.63; O -0.15 -0.93 3.03; O -1.03 2.82 1.28; O 2.34 -0.95 2.15; O 1.69 -2.80 -1.36; O -1.91 1.97 -2.25; Si 1.33 -0.37 3.29; O 0.48 1.36 -3.29; O -0.15 -1.94 -3.03; O 2.15 -0.64 -2.83; Si -1.58 -1.17 -3.07; O 1.31 1.24 3.24; O -2.63 -0.08 2.65; O -3.73 -0.05 0.28; Si -1.13 1.13 -3.42; O 2.73 1.79 -1.90; Si 1.45 -2.11 -2.79; Si 2.04 0.95 -3.11; Si 0.23 3.76 0.86; Si 2.69 2.79 -0.63; Si -3.50 0.82 1.61"}}, "cell 3": {"energy_above_the_free_gas_eV": {"r²SCAN+rVV10": -0.31, "rev-vdW-DF2": -0.24, "PBE0-D3(BJ)": -0.27, "r²SCAN": -0.06}, "r²SCAN+rVV10": {"zero-point_energy_above_the_free_gas's_eV": 0.03, "gas's_wavenumbers_per_cm": [70, 80, 110, 130, 150, 2490], "gas's_bonds_Å": [1.112], "nearest_contacts_Å": "N···O 2.96, N···O 2.99, N···O 3.03, N···O 3.11, N···O 3.16, N···O 3.24", "gas's_Bader_charge": -0.01, "from_its_centre_to_the_untouched_film's_nearest_atom_Å": 3.0, "film's_largest_move_Å": "O 0.07", "film's_strain_energy_eV": 0.01, "film's_bonds_changed": "none", "gas's_atoms_from_its_centre_Å": "N -0.26 -0.27 0.41; N 0.26 0.27 -0.41", "film's_atoms_within_4_Å_of_that_centre": "O 0.83 -2.36 -1.72; O -0.78 2.08 2.14; O -1.41 -2.99 -0.30; O -2.88 0.85 -1.55; O 1.42 -1.29 2.82; O 2.50 2.45 0.01; Si 0.65 1.93 2.94; O -3.26 -1.45 0.66; O -0.95 1.65 -3.09; O -2.59 2.62 0.32; Si -0.30 -3.49 -1.37; O 1.33 0.34 -3.57; O 3.05 -2.38 -0.29; Si -2.30 0.78 -3.05; O 1.38 2.71 -2.45; Si -2.51 -2.89 0.91; Si 2.44 -2.52 -1.79; Si -1.67 3.26 1.47; O -1.95 -0.79 -3.40; O 1.09 -3.56 1.46"}}, "cell 4": {"energy_above_the_free_gas_eV": {"r²SCAN+rVV10": -0.33, "rev-vdW-DF2": -0.31, "PBE0-D3(BJ)": -0.33, "r²SCAN": -0.1}, "r²SCAN+rVV10": {"zero-point_energy_above_the_free_gas's_eV": 0.02, "gas's_wavenumbers_per_cm": [40, 40, 70, 80, 100, 2490], "gas's_bonds_Å": [1.112], "nearest_contacts_Å": "N···O 3.18, N···O 3.25, N···O 3.26, N···O 3.31, N···O 3.34, N···O 3.38", "gas's_Bader_charge": -0.01, "from_its_centre_to_the_untouched_film's_nearest_atom_Å": 3.29, "film's_largest_move_Å": "O 0.02", "film's_strain_energy_eV": 0.0, "film's_bonds_changed": "none", "gas's_atoms_from_its_centre_Å": "N 0.20 -0.09 0.51; N -0.20 0.09 -0.51", "film's_atoms_within_4_Å_of_that_centre": "O 1.34 -2.75 -1.22; O 0.47 3.20 -0.70; O -1.21 -2.64 -1.97; O 3.24 -1.08 -0.93; O 0.70 2.46 2.46; O -3.26 -1.15 -1.23; O 2.62 2.51 0.74; O -0.57 -1.50 3.43; O -1.95 2.08 2.52; Si 2.79 -2.58 -0.51; O 2.63 -2.69 1.10; Si -0.55 1.97 3.37; O 2.78 0.79 2.68; Si 2.11 3.28 -0.59; Si 2.31 2.29 2.31"}}, "cell 5": {"energy_above_the_free_gas_eV": {"r²SCAN+rVV10": -0.27, "rev-vdW-DF2": -0.25, "PBE0-D3(BJ)": -0.27, "r²SCAN": -0.07}, "r²SCAN+rVV10": {"zero-point_energy_above_the_free_gas's_eV": 0.02, "gas's_wavenumbers_per_cm": [40, 50, 70, 90, 100, 2500], "gas's_bonds_Å": [1.112], "nearest_contacts_Å": "N···O 3.08, N···O 3.16, N···O 3.17, N···O 3.26, N···O 3.28, N···O 3.43", "gas's_Bader_charge": -0.01, "from_its_centre_to_the_untouched_film's_nearest_atom_Å": 3.11, "film's_largest_move_Å": "O 0.05", "film's_strain_energy_eV": 0.0, "film's_bonds_changed": "none", "gas's_atoms_from_its_centre_Å": "N 0.38 0.36 0.20; N -0.38 -0.36 -0.20", "film's_atoms_within_4_Å_of_that_centre": "O 1.12 0.66 -2.85; O 1.84 -1.65 2.03; O -1.60 2.83 0.02; O -3.36 0.93 -0.40; O 2.93 -0.87 -1.75; O -0.32 2.73 -2.30; O -0.34 -3.58 -0.79; Si -0.67 3.67 -1.02; Si 0.21 1.82 -3.51; O -2.18 -2.44 -2.25; Si 3.22 -0.83 2.20; Si 2.47 -0.17 -3.13; O 3.88 -0.61 0.75"}}}, "notes_on_the_results": {"doubts": ["In cell 3, 1 of r²SCAN+rVV10's relaxations to a site didn't converge, so a lower site may have been missed."]}, "run_times": ["r²SCAN+rVV10 relaxation and vibrations of the free gas, in VASP (2 atoms): 443 s on 16 vCPUs (Intel Xeon).", "single points in r²SCAN+rVV10, then rev-vdW-DF2, then r²SCAN, then PBE0-D3(BJ), in VASP, 16 runs (2 to 112 atoms): 156 to 2,595 s each on 16 vCPUs (AMD EPYC, Intel Xeon).", "r²SCAN+rVV10 relaxation of the film alone, in VASP, 9 runs (110 atoms): 192 to 524 s each on 16 vCPUs (AMD EPYC, Intel Xeon).", "the search for sites and paths with the learned potential PET-MAD-S 1.6, 5 runs (112 atoms): 1,471 to 8,803 s each on 16 vCPUs (AMD EPYC, Intel Xeon).", "r²SCAN+rVV10 relaxation of the gas at a site, in VASP, 19 runs (112 atoms): 238 to 2,550 s each on 16 vCPUs (AMD EPYC, Intel Xeon).", "r²SCAN+rVV10 search for the saddle at a top, in VASP, 12 runs (112 atoms): 409 to 1,111 s each on 16 vCPUs (AMD EPYC, Intel Xeon).", "r²SCAN+rVV10 relaxations from both sides of the highest top, in VASP, 5 runs (112 atoms): 1,418 to 2,964 s each on 16 vCPUs (AMD EPYC, Intel Xeon).", "single points in r²SCAN+rVV10, in VASP, 10 runs (110 atoms): 242 to 540 s each on 16 vCPUs (AMD EPYC, Intel Xeon).", "r²SCAN+rVV10 vibrations of the gas in the held film, in VASP, 10 runs (112 atoms): 716 to 967 s each on 16 vCPUs (AMD EPYC)."]}